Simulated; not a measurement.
{"formula": "FeSO4·H2O", "space_group": "C2/c", "property": "the elastic constants, and the bulk, shear and Young's moduli", "method": {"name": "small strains, starting from the crystal as relaxed in MS2", "program": "VASP 6.6.1", "run_in": "MS2", "as_run": ["VASP strained the relaxed crystal, in MS2."], "by_quantity": ["bulk modulus: MS2, Hill's mean"], "in_general": "The cell is strained slightly along each independent direction, its atoms are relaxed, and the elastic constants are read from the stresses, in the ground state's own method and magnetic order. The moduli are Hill's means for a dense polycrystal at 0 K. They say how a perfect crystal gives at first, and nothing of when it yields or breaks. Our DFT code, VASP or ABINIT gives the forces and stresses, and our own scripts fit the constants to them. Outside our DFT code they also relax the atoms, and they correct VASP's stress for its cutoff."}, "notes": ["VASP strained the relaxed crystal, in MS2."], "values": {"bulk_modulus_in_GPa": 49, "shear_modulus_in_GPa": 24, "Young's_modulus_in_GPa": 61}, "structure": {"cell": {"a": 7.014, "b": 7.645, "c": 7.631, "beta": 115.71}, "sites": [["Fe", "4c", 0.25, 0.25, 0], ["H", "8f", 0.0848, 0.0327, 0.7073], ["S", "4e", 0, 0.4116, 0.25], ["O", "4e", 0, 0.8919, 0.25], ["O", "8f", 0.0172, 0.3027, 0.0993], ["O", "8f", 0.1914, 0.4737, 0.8385]], "relaxed_in": "MS2", "starting_structure": "a measured one from the Crystallography Open Database"}, "notes_on_the_results": {"notes": ["Elastic constants in GPa (atoms relaxed under strains of about 1%, x along a and y in the plane of a and b): C₁₁ = 126, C₁₂ = 59.3, C₁₃ = 33.6, C₂₂ = 65.3, C₂₃ = 23.1, C₃₃ = 64.7, C₄₄ = 22.7, C₅₅ = 30.7, C₆₆ = 29.7, C₁₅ = −22.1, C₂₅ = −4.5, C₃₅ = −2.9, C₄₆ = 4.1.", "A polycrystal, by Hill's mean: bulk modulus 48.9 GPa, shear modulus 23.8 GPa, Young's modulus 61.5 GPa, Poisson's ratio 0.29."]}, "run_times": {"this_calculation": ["The learned potential PET-OMat, finite-difference Hessian to precondition DFT's relaxation, 9 runs (18 atoms): 12 to 16 s each on 4 vCPUs (AMD EPYC), summing to 2.1 min.", "VASP, MS2 relaxation in a fixed cell for the elastic constants, 9 runs (18 atoms, 120 k-points, spin-polarised): from 15 min (4 steps) to 62 min (11 steps) on 32 vCPUs, summing to 4.6 h.", "Together these used 147 vCPU-hours."]}}